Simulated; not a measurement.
{"formula": "CuZn3O(PO4)2", "space_group": "C2/m", "property": "dielectric response", "method": {"name": "r²SCAN finite displacements for the vibrations and the Born charges, by forces and Berry phases, and HSE06 perturbation theory for the electronic permittivity, at 0 K, in its magnetic order", "program": "dft", "known_error": "In our tests of this method on magnetic insulators in which HSE06 gave a value, most of them with a U, the electronic permittivity was typically 5% from the measured one (12 crystals, whose mean errors reached 10%), and the static one typically 7% (15, many measured at room temperature, whose mean errors reached 21%)."}, "notes": ["Perturbation theory here doesn't take r²SCAN with spin, so the electronic permittivity is HSE06's, on the same structure.", "The indices and the reflectance, at normal incidence, hold well below the gap and above the vibrations, and the polarisability is by Clausius and Mossotti's relation. A single permittivity is a mean over directions, and the single index and the reflectance follow from the mean electronic permittivity. The principal indices are listed lowest first, and the birefringence is their spread.", "Tensors have x along a and y in the plane of a and b, and a Born tensor is that of the atom at its site's listed position, with a row for each direction of the field. An element's sites are numbered in the structure's order.", "The listed frequencies are harmonic, at Γ and transverse, with each degenerate set given once. Stability away from Γ wasn't calculated.", "The remaining notes are on the crystal's structure and ground state.", "r²SCAN can choose the wrong magnetic order, or give one to a crystal that really has none."], "caution": "Some of these results are doubtful; see the notes after them.", "values": {"static_permittivity": null, "electronic_permittivity": 3.15, "ionic_permittivity": null, "refractive_index": 1.77, "principal_refractive_indices": [1.75, 1.781, 1.792], "birefringence": 0.042, "reflectance_below_the_gap": 0.078, "electronic_polarisability_Å3_per_formula_unit": 16.5, "static_permittivity_tensor": null, "electronic_permittivity_tensor": [[3.19, 0, -0.05], [0, 3.17, 0], [-0.05, 0, 3.08]], "born_charges_e": [{"site": "Cu", "mean": 2.31, "tensor": [[2.49, 0, -0.21], [0, 2.44, 0], [-0.11, 0, 2.02]]}, {"site": "Zn1", "mean": 2.06, "tensor": [[2.04, 0, 0.03], [0, 1.94, 0], [0.05, 0, 2.21]]}, {"site": "Zn2", "mean": 2.32, "tensor": [[2.19, -0.28, -0.19], [-0.27, 2.35, -0.14], [-0.09, -0.08, 2.43]]}, {"site": "P1", "mean": 3.59, "tensor": [[3.76, 0, 0.14], [0, 3.48, 0], [-0.08, 0, 3.53]]}, {"site": "P2", "mean": 4.05, "tensor": [[4.59, 0, 0.58], [0, 3.94, 0], [-0.11, 0, 3.62]]}, {"site": "O1", "mean": -1.83, "tensor": [[-1.63, 0, 0.17], [0, -2.12, 0], [0.13, 0, -1.73]]}, {"site": "O2", "mean": -1.91, "tensor": [[-3.19, 0, 0.02], [0, -1.48, 0], [-0.05, 0, -1.07]]}, {"site": "O3", "mean": -1.79, "tensor": [[-1.29, 0, 0.15], [0, -1.18, 0], [0.32, 0, -2.91]]}, {"site": "O4", "mean": -1.94, "tensor": [[-1.86, 0, 0.05], [0, -1.5, 0], [0.05, 0, -2.46]]}, {"site": "O5", "mean": -1.91, "tensor": [[-2.78, 0, 0.27], [0, -1.63, 0], [0.27, 0, -1.33]]}, {"site": "O6", "mean": -1.88, "tensor": [[-1.65, -0.84, -0.2], [-0.78, -2.23, -0.43], [-0.04, -0.37, -1.78]]}, {"site": "O7", "mean": -1.76, "tensor": [[-1.62, 0.67, -0.2], [0.58, -2.07, 0.37], [-0.1, 0.33, -1.58]]}], "infrared_active_frequencies_cm-1": [32, 74, 96, 101, 106, 128, 137, 144, 161, 166, 185, 219, 223, 235, 238, 275, 305, 328, 344, 350, 392, 401, 430, 443, 451, 486, 501, 513, 526, 558, 567, 605, 620, 625, 890, 900, 944, 955, 1043, 1071, 1119, 1173], "permittivity_that_each_adds": null, "other_optical_frequencies_cm-1": [39, 62, 92, 96, 106, 112, 134, 138, 151, 155, 160, 167, 178, 191, 195, 213, 226, 266, 284, 307, 333, 355, 362, 383, 397, 408, 437, 460, 471, 521, 542, 562, 573, 581, 606, 617, 627, 879, 932, 935, 949, 1017, 1078, 1114, 1174], "highest_polar_longitudinal_frequency_cm-1": 1211}, "structure": {"cell": {"a": 9.785, "b": 7.999, "c": 9.714, "beta": 119.28}, "sites": [["Cu", "4g", 0, 0.1893, 0], ["Zn", "4i", 0.1529, 0, 0.6111], ["Zn", "8j", 0.0115, 0.3044, 0.3317], ["P", "4i", 0.2415, 0, 0.3576], ["P", "4i", 0.2981, 0, 0.9989], ["O", "4h", 0, 0.179, 0.5], ["O", "4i", 0.1416, 0, 0.0055], ["O", "4i", 0.2666, 0, 0.8307], ["O", "4i", 0.3118, 0, 0.5431], ["O", "4i", 0.3821, 0, 0.3289], ["O", "8j", 0.1022, 0.3426, 0.9159], ["O", "8j", 0.1477, 0.1594, 0.2891]], "relaxed_in": "r²SCAN", "starting_structure": "a calculated one from the Materials Project"}, "ground_state": {"method": "r²SCAN", "program": "dft", "energy_above_hull_meV_per_atom": 36, "magnetic_order": "antiferromagnetic"}, "notes_on_the_results": {"notes": ["The static permittivity is too unsure to count as a result. A polar vibration, at 32 cm⁻¹, is too near zero to tell whether the crystal would distort, since for such a vibration a real frequency under 60 cm⁻¹ can't be told from an imaginary one. As calculated, the static permittivity would be 35.1 along b, and from 8.24 to 15.4 in the plane of a and c, with a mean of 19.6. The polar vibrations' mean frequency, weighted by what each adds and taken over inverse squares, is only roughly 41 cm⁻¹.", "The lowest optical vibration's kinetic energy is 48% Zn and 40% O, and the highest one's 70% O and 29% P.", "Where the gap without exact exchange is narrow or closed, as it is here, HSE06's electronic permittivity can be far off.", "The structure's symmetry forbids piezoelectricity.", "For comparison, the crystal was relaxed again and calculated wholly in PBEsol, with a U of 7 eV on Cu. Its volume there is the same. Its gap on the k-mesh is then 1.24 eV. That gives a mean electronic permittivity of 3.79 and a static one of 18.9, with the lowest vibration at 35 cm⁻¹. That relaxation, and any run in PBEsol with phonons or Berry phases, count in this record's times, but not in its values.", "The remaining notes are on the crystal's structure and ground state.", "Without a U, the gap in r²SCAN of a compound with moments on an open d shell can be several times too narrow."]}, "run_times": {"this_property": ["r²SCAN finite-difference Γ-point phonons with their ground state (60 atoms, 32 k-points, spin-polarised): 3.5 h on 16 vCPUs (AMD EPYC).", "r²SCAN single point with Berry-phase polarisation, 53 runs (60 atoms, 80 k-points, spin-polarised): 6.9 to 24 min each on 16 vCPUs (AMD EPYC), summing to 15 h.", "HSE06 single point (60 atoms, 16 k-points, spin-polarised): 2.8 min on 16 vCPUs (AMD EPYC).", "HSE06 DFPT permittivity and Born charges with their ground state (60 atoms, 16 k-points, further k-points of its own for the field's response, spin-polarised): 22 min on 32 vCPUs (AMD EPYC).", "PBEsol+U single point, 3 runs (60 atoms, spin-polarised): from 16 s (16 k-points) to 51 s (64 k-points) on 16 vCPUs (AMD EPYC), summing to 86 s.", "PBEsol+U search for the lowest filling of the orbitals (60 atoms, 6 k-points, spin-polarised, light settings): 85 s on 16 vCPUs (AMD EPYC).", "PBEsol+U relaxation (60 atoms, 16 k-points, spin-polarised, 6 steps): 44 s on 16 vCPUs (AMD EPYC).", "PBEsol+U single point with band energies, 2 runs (60 atoms, 64 k-points, spin-polarised): 69 s (bands at 21 k-points) and 2.3 min (bands at 69 k-points) on 16 vCPUs (AMD EPYC).", "PBEsol+U DFPT Γ-point phonons, permittivity and Born charges with their ground state (60 atoms, 32 k-points, 64-point k-mesh for the field's response in a reduced basis, spin-polarised): 4.6 h on 32 vCPUs (AMD EPYC).", "Together these used 466 vCPU-hours."]}}